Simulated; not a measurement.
{"formula": "BaMg(CO3)2", "space_group": "R-3c", "property": "point defect", "of": {"defect": "O vacancy"}, "method": {"name": "r²SCAN supercell at one k-point, searched from several starting structures in PBEsol, corrected for its size, and set against HSE06's band edges", "program": "VASP 6.6.1, with our DFT code for the band edges and the permittivity, and pydefect 0.10.1 for the correction", "known_error": "Seven anion vacancies' levels were 0.6 eV from measured ones on average; formation energies were 0.5 eV off for Schottky and Frenkel pairs, nearly all in halides, and a like calculation of neutral oxygen vacancies was 0.8 eV off."}, "notes": ["Charges from +2 to −2 were calculated, in a supercell of 80 atoms whose images lie 10.0 Å apart. There, at one mean-value k-point, away from Γ, VASP relaxed twelve defect structures with PBEsol, and then, with r²SCAN, the best at each charge that the defect held. A relaxation stops, often at its first step in the second functional, once it is predicted to gain under 4 meV more in the first or 8 meV in the second, and that gain is counted. One that runs out of steps may have up to 50 meV left. The size correction (after Kumagai and Oba) uses a static permittivity of 8.6 to 13.8 by axis. Of three sites it is on the one that is lowest at a charge of +2, by 0.07 and 0.14 eV in PBEsol. Its other charges were started only there, and on another site its levels may differ.", "Only the nearest neighbours are listed, so longer bonds may be left out.", "The remaining notes are on the crystal's structure and ground state.", "The gap in r²SCAN is typically 20 to 30% too narrow, by our tests."], "caution": "Some of these results are doubtful; see the notes after them.", "structure": {"cell": {"a": 5.025, "c": 33.489}, "sites": [["Ba", "6a", 0, 0, 0.25], ["Mg", "6b", 0, 0, 0], ["C", "12c", 0, 0, 0.1306], ["O", "36f", 0.0418, 0.4821, 0.2962]], "relaxed_in": "r²SCAN", "starting_structure": "a calculated one from the Materials Project"}, "values": {"stable_charges": null, "transition_levels": null, "formation_energy_with_fermi_level_at_valence_band_top_eV": null, "formation_energy_with_fermi_level_in_mid_gap_eV": null}, "ground_state": {"method": "r²SCAN", "program": "our DFT code", "energy_above_hull_meV_per_atom": 1, "magnetic_order": "none"}, "notes_on_the_results": {"notes": ["The band edges are HSE06's, by our DFT code, 6.3 eV apart. Aligned by the mean electrostatic potential, HSE06's valence-band top lies 0.90 eV below r²SCAN's, and its conduction-band bottom 0.44 eV above r²SCAN's, whose gap is 4.94 eV with the supercell's settings. Unless it is said below, a deep level stays put while those edges move, so its depth changes by that edge's shift.", "The defect's levels aren't settled, since at a charge of +1 a run didn't finish or didn't settle.", "The study goes on without counting those runs of the defect, so none of the numbers below is settled. As the Fermi level rises through the gap, the defect's charge goes from +2 to 0, then −1, then −2. (+2/0) lies 2.72 eV above the valence-band top and 3.56 eV below the conduction-band bottom. It takes more than one electron at once (negative U), and there the charge +1 lies 0.23 eV higher. (0/−1) lies 5.29 eV above the valence-band top and 0.99 eV below the conduction-band bottom. (−1/−2) lies 6.19 eV above the valence-band top and 0.09 eV below the conduction-band bottom.", "At a charge of +2, one C atom nearby moves 1.1 Å away from the site, and then has 3 O at 1.24 to 1.44 Å. At a charge of 0, its nearest C (at first 1.28 Å away) moves about 0.3 Å inwards. At a charge of −1, with one unpaired electron and 57% of the atoms' spin on one C, its nearest C (at first 1.28 Å away) moves about 0.25 Å inwards. At a charge of −2, its nearest C (at first 1.28 Å away) moves about 0.15 Å inwards.", "Formation energy, not settled: 2.35 eV with the Fermi level in mid-gap (−3.08 eV at the valence-band top and 1.27 eV at the conduction-band bottom), under the conditions of growth that favour the defect most, with a chemical potential, counted from the element at 0 K, of −2.55 eV for O, in equilibrium with elemental C, solid MgCO₃ from the Materials Project and solid MgO from the Materials Project. Under the conditions that favour it least, it costs 1.45 eV more. Where the energy is below zero, the defect would form until it had moved the Fermi level.", "At a charge of +2 the defect can capture an electron from the conduction-band bottom, which frees 3.33 eV. Its luminescence isn't settled, since with the atoms held the charge of +1 didn't stay on the defect, so these numbers are only for information. The atoms then move, by 7.8 amu^½ Å in mass-weighted distance, and give 2.71 eV to phonons, so the emission peaks at 0.62 eV. Of that relaxation, 0.30 eV is the correction for the cell's size, mostly for the ions' polarisation beyond it. The motion and its forces are only those within the cell. By the forces that set off that motion, the phonons' mean energy is 40 meV, and so the Huang–Rhys factor is 67. That makes the band 0.78 eV wide at half its height in the cold, and 0.96 eV at 300 K. The two states' parabolas cross 0.04 eV up, which is the classical barrier to capture without light. Any error in HSE06's gap passes into these energies. This capture is at the level (+2/+1), 2.95 eV above the valence-band top and 3.33 eV below the conduction-band bottom. That isn't among the levels above, since the state at a charge of +1 misses being stable by 0.23 eV where it comes nearest. In that state, with one unpaired electron and 93% of the atoms' spin on one C and two O, its nearest C (at first 1.28 Å away) moves about 0.05 Å outwards.", "At a charge of +1 at least one starting structure didn't settle, or rearranged the whole cell, and is left out. That near the conduction-band bottom, and at so high a charge, (−1/−2) may not lie in the gap at all, given the error of the correction for the cell's size.", "The remaining notes are on the crystal's structure and ground state.", "The crystal's relaxation began in space group C2/c with 20 atoms in the primitive cell, and ended within 0.03 Å of the higher symmetry of space group R-3c."]}, "run_times": {"this_property": ["Our DFT code, r²SCAN single point (20 atoms, 36 k-points): 6 s on 4 vCPUs (AMD EPYC).", "Our DFT code, r²SCAN single point (20 atoms, 180 k-points): 9 s on 16 vCPUs (Intel Xeon).", "Our DFT code, HSE06 single point (20 atoms, 30 k-points): 54 s on 16 vCPUs (Intel Xeon).", "Our DFT code, r²SCAN single point with band energies (20 atoms, 100 k-points, bands at 4 k-points): 10 s on 4 vCPUs (AMD EPYC).", "Our DFT code, r²SCAN DFPT Γ-point phonons, permittivity and Born charges with their ground state (20 atoms, 36 k-points, further k-points of its own for the field's response): 33 s on 16 vCPUs (AMD EPYC).", "pydefect, finite-size charge corrections, 15 runs: 2 to 4 s each on 4 vCPUs, summing to 37 s.", "Its runs, timed or not, include those on the perfect crystal, and any on an element, but not those behind its hull of competing phases."]}}